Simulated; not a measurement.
{"formula": "Ga2S3", "space_group": "Cc", "property": "relaxed structure and ground state", "method": {"name": "PBE", "program": "dft", "in_general": "The crystal is relaxed with density functional theory in a plane-wave PAW code, using PBE, a GGA functional, with spin. DFT starts from a learned potential's guess (PET-MAD or PET-OMat) where that lies near the starting structure, and from the starting structure too where the guess goes far. A few collinear magnetic orders are tried wherever a moment survives, and the relaxation keeps the starting symmetry unless such an order lowers it. All this is at 0 K, for perfectly ordered crystals, without zero-point energy, spin–orbit coupling, a Hubbard U or long-range dispersion forces."}, "values": {"volume_Å3_per_atom": 22.86, "density_g_per_cm3": 3.42, "formation_energy_eV_per_atom": -0.671, "band_gap_eV": 1.68, "least_direct_gap_eV": 1.68, "magnetic_order": "none"}, "structure": {"cell": {"a": 11.436, "b": 6.551, "c": 7.126, "beta": 121.09}, "sites": [["Ga", "4a", 0, 0.0647, 0], ["Ga", "4a", 0.1594, 0.4023, 0.4898], ["S", "4a", 0.0312, 0.411, 0.1062], ["S", "4a", 0.2006, 0.0919, 0.6371], ["S", "4a", 0.3628, 0.4141, 0.1166]], "relaxed_in": "PBE", "starting_structure": "a measured one from the Crystallography Open Database", "before_relaxation": {"space_group": "Cc", "cell": {"a": 11.107, "b": 6.395, "c": 7.021, "beta": 121.17}, "sites": [["Ga", "4a", 0, 0.0679, 0], ["Ga", "4a", 0.1581, 0.4023, 0.4905], ["S", "4a", 0.0262, 0.416, 0.1072], ["S", "4a", 0.2053, 0.0861, 0.6318], ["S", "4a", 0.3625, 0.4075, 0.1157]]}}, "measured": ["Measured at 294 K: a = 11.107 Å, b = 6.395 Å, c = 7.021 Å and β = 121.17° (Zeitschrift für Kristallographie - New Crystal Structures 216, 327, 2001; COD 8101056). The relaxed volume is 7.1% larger. In the measured cell, the relaxed fractional coordinates put every atom within 0.09 Å of its measured place."], "notes_on_the_results": {"notes": ["Relaxed Ga₂S₃: space group Cc, 10 atoms in the primitive cell, 22.86 Å³ per atom, 3.42 g/cm³", "Neighbours: Ga1 has 4 S at 2.23 to 2.36 Å [GaS₄ tetrahedron, angles 102 to 117°]. Ga2 has 4 S at 2.22 to 2.36 Å [GaS₄ tetrahedron, angles 106 to 115°]. S1 has 3 Ga (1 at 2.34 and 2 at 2.36 Å). S2 has 2 Ga at 2.22 and 2.23 Å (107° apart). S3 has 3 Ga (1 at 2.34 and 2 at 2.35 Å). The shortest Ga–Ga distance is 3.58 Å.", "Formation energy: −0.671 eV per atom, from α-Ga (space group Cmce) and orthorhombic S₈ (space group Fddd).", "Magnetism: no moments survive from a start with parallel spins.", "Band gap (PBE): 1.68 eV, direct, at Γ. The valence bands are as high at a point near k = (0, 0.2, 0), to within 0.01 eV. Here k is in the reciprocal axes of the conventional cell."]}, "run_times": {"this_calculation": ["PBE single point, 2 runs (10 atoms): 24 s (48 k-points, spin-polarised) and 35 s (180 k-points) on 4 vCPUs (Intel Xeon).", "PBE relaxation (10 atoms, 48 k-points, 7 steps): 27 s on 4 vCPUs (Intel Xeon).", "PBE single point with band energies, 2 runs (10 atoms, 48 k-points): 18 s (bands at 14 k-points) and 43 s (bands at 88 k-points) on 4 vCPUs (Intel Xeon).", "Together these used 9.8 vCPU-minutes."]}}